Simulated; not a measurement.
{"series": "Ar between the atoms in different crystals", "what_changes": "the host, in order of its band gap", "about": "These values are gathered from the members' own records, and the series may have further members that aren't given here. A pair of members is compared in the methods that have both. The methods disagree on it if two put it in opposite orders, each by more than any stated margin, and it's otherwise too close to tell if one is within that margin. Signs are counted likewise. A percentage is null where the mean size is within the margin. Agreement between methods doesn't show that they're right.", "quantities": [{"quantity": "the donor level, at which it stops being positive, in eV below the conduction-band bottom", "methods_and_checks": ["Each member is one guest atom in a supercell at one k-point, corrected for the cell's size, and usually by a larger cell in r²SCAN, which in narrow gaps has four. With VASP its structures were searched for in PBEsol and relaxed in r²SCAN, with rVV10 where that is named. The hybrids HSE06 and DD-RSH-CAM, in our DFT code, start mainly from those and from each other's, and r²SCAN's levels are set against HSE06's band edges, so the three aren't independent. Spin–orbit coupling is left out. Where an element has several sites, members may be on different ones. A value that isn't settled is left out, and the members' own records have further doubts. On 104 measured levels r²SCAN was 14% of the gap off on average, which passed our mark. It missed on 3d metals on a site and in Ge. On 105 measured levels HSE06 was 13% of the gap off on average, which passed our mark. It missed on 3d metals on a site, on interstitials and in Ge. On 98 measured levels DD-RSH-CAM was 16% of the gap off on average, which passed our mark. It missed on 3d metals on a site, on interstitials, in Ge, on single acceptors, on interstitial hydrogen and on 3d metals. The tests of the method as it's run here weren't blind: the calculation, and our rules for which values count, were refined after results on those cases had been seen, though nothing was fitted to them. In earlier blind tests against measurement, all three passed our mark on hydrogen and missed it on single donors, and r²SCAN passed it on 3d metals and missed it on single acceptors. A level in the gap is never negative, so the tally of signs says nothing here."], "members": [{"member": "SnO (P4/nmm)", "note": "None was found in each method. It was also given starting structures that our other runs suggested, which other members may have lacked."}, {"member": "InN (P6_3mc)", "note": "None was found in each method."}, {"member": "InSb (F-43m)", "note": "None was found in each method."}, {"member": "InAs (F-43m)", "note": "None was found in each method."}, {"member": "MoSi2 (P6_222)", "note": "None is counted, though there may be one, in r²SCAN. It isn't settled in HSE06 and DD-RSH-CAM. It was also given starting structures that our other runs suggested, which other members may have lacked. At a charge of −2 and −4 it has taken one Si's site in r²SCAN, so the atom without a site is the host's. Its charges are probably the host's."}, {"member": "Sb2Te3 (R-3m)", "note": "None was found in each method."}, {"member": "RuSi (P2_13)", "note": "It is probably shallower than is given in r²SCAN. A spread carrier makes it less sure in HSE06 and DD-RSH-CAM. Its charges are probably the host's.", "r²SCAN": 0.15, "HSE06": 0.43, "DD-RSH-CAM": 0.29}, {"member": "Te (P3_121)", "note": "None was found in each method."}, {"member": "Ge (Fd-3m)", "note": "None was found in each method."}, {"member": "BiSbTe3 (P2/m)", "note": "None was found in each method."}, {"member": "GeTe (R3m)", "note": "None was found in HSE06 and DD-RSH-CAM. None is counted, though there may be one, in r²SCAN+rVV10. At a charge of 0 and −2 it has taken one Ge's site in r²SCAN+rVV10, so the atom without a site is the host's. Its charges are probably the host's."}, {"member": "GaSb (F-43m)", "note": "None was found in each method."}, {"member": "Bi3SbTe6 (R-3m)", "note": "It is (+4/0) in HSE06. None was found in r²SCAN+rVV10 and DD-RSH-CAM. Its charges are probably the host's.", "HSE06": 0.69}, {"member": "GeSi3 (P-4m2)", "note": "None was found in each method."}, {"member": "PbSe (Fm-3m)", "note": "None was found in each method."}, {"member": "PbS (Fm-3m)", "note": "None was found in each method."}, {"member": "Bi2Se3 (R-3m)", "note": "It is (+2/0) in each method. At a charge of +2 it has taken one Se's site in r²SCAN+rVV10, so the atom without a site is the host's. Its charges are probably the host's.", "r²SCAN+rVV10": 0.77, "HSE06": 0.61, "DD-RSH-CAM": 0.62}, {"member": "Bi2Te3 (R-3m)", "note": "It is (+2/0) in HSE06. None was found in r²SCAN+rVV10 and DD-RSH-CAM. Its charges are probably the host's.", "HSE06": 0.78}, {"member": "In3AlAs4 (P-43m)", "note": "It is (+2/0) in each method. Its charges are probably the host's.", "r²SCAN+rVV10": 0.85, "HSE06": 0.81, "DD-RSH-CAM": 0.91}, {"member": "GaAlSb2 (P-4m2)", "note": "None was found in each method."}, {"member": "GeSi (F-43m)", "note": "None was found in each method."}, {"member": "Si (Fd-3m)", "note": "It is (+2/0) in HSE06 and DD-RSH-CAM. It was also given starting structures that our other runs suggested, which other members may have lacked. Its charges are probably the host's.", "r²SCAN": 0.77, "HSE06": 0.98, "DD-RSH-CAM": 0.9}, {"member": "Cu2O (Pn-3m)", "note": "None is counted, though there may be one, in each method."}, {"member": "In4AsP3 (P-43m)", "note": "It is (+2/0) in each method. Its charges are probably the host's.", "r²SCAN+rVV10": 0.9, "HSE06": 0.86, "DD-RSH-CAM": 0.87}, {"member": "InSe (R3m)", "note": "None is counted, though there may be one, in each method."}, {"member": "GaAs (F-43m)", "note": "None was found in each method."}, {"member": "MoSe2 (P6_3/mmc)", "note": "None was found in each method."}, {"member": "MoS2 (P6_3/mmc)", "note": "None was found in each method."}, {"member": "MoS2 (R3m)", "note": "None was found in each method."}, {"member": "Al2SbAs (P-4m2)", "note": "It is (+2/0) in each method. Its charges are probably the host's.", "r²SCAN+rVV10": 1.26, "HSE06": 1.31, "DD-RSH-CAM": 1.35}, {"member": "InP (F-43m)", "note": "None was found in each method."}, {"member": "Ga7AlAs8 (F-43m)", "note": "None was found in each method."}, {"member": "CdSe (P6_3mc)", "note": "None was found in each method."}, {"member": "Sb2Se3 (Pnma)", "note": "It is (+2/0) in r²SCAN+rVV10. It isn't settled in HSE06 and DD-RSH-CAM. Its charges are probably the host's.", "r²SCAN+rVV10": 0.98}, {"member": "WSe2 (P6_3/mmc)", "note": "None was found in each method."}, {"member": "WS2 (P6_3/mmc)", "note": "None was found in each method."}, {"member": "Al4Sb3As (P-43m)", "note": "None was found in each method."}, {"member": "CdTe (F-43m)", "note": "None was found in each method."}, {"member": "ZnO (P6_3mc)", "note": "None is counted, though there may be one, in r²SCAN. Its charges are probably the host's.", "HSE06": 1.9, "DD-RSH-CAM": 2.21}, {"member": "Ga3AlAs4 (P-43m)", "note": "None was found in each method."}, {"member": "HfS2 (P-3m1)", "note": "It is (+2/0) in r²SCAN+rVV10. It isn't settled in HSE06 and DD-RSH-CAM. It was also given starting structures that our other runs suggested, which other members may have lacked. At a charge of +2 it has taken one S's site in r²SCAN+rVV10, so the atom without a site is the host's. Its charges are probably the host's.", "r²SCAN+rVV10": 1.45}, {"member": "BAs (F-43m)", "note": "Its charges are probably the host's.", "r²SCAN": 1.11, "HSE06": 1.15, "DD-RSH-CAM": 1.14}, {"member": "Al8SbAs7 (F-43m)", "note": "None was found in each method."}, {"member": "BP (F-43m)", "note": "Its charges are probably the host's.", "r²SCAN": 1.1, "HSE06": 1.25, "DD-RSH-CAM": 1.22}, {"member": "AlSb (F-43m)", "note": "None was found in each method."}, {"member": "GaAlAs2 (P-4m2)", "note": "None was found in each method."}, {"member": "Sb2S3 (Pnma)", "note": "It is (+2/0) in r²SCAN+rVV10. It isn't settled in HSE06 and DD-RSH-CAM. Its charges are probably the host's.", "r²SCAN+rVV10": 1.11}, {"member": "As2Se3 (P2_1/c)", "note": "It is (+2/0) in each method. Its charges are probably the host's.", "r²SCAN+rVV10": 1.66, "HSE06": 1.67, "DD-RSH-CAM": 1.73}, {"member": "CdS (F-43m)", "note": "None was found in each method."}, {"member": "Ta3N5 (Cmcm)", "note": "None was found in each method."}, {"member": "CdS (P6_3mc)", "note": "None was found in each method."}, {"member": "In2O3 (Ia-3)", "note": "It is (+2/0) in each method. It was also given starting structures that our other runs suggested, which other members may have lacked. At a charge of +2 it has taken one O's site in r²SCAN, so the atom without a site is the host's. Its charges are probably the host's.", "r²SCAN": 1.63, "HSE06": 1.59, "DD-RSH-CAM": 1.83}, {"member": "SiC (F-43m)", "note": "Its charges are probably the host's.", "r²SCAN": 0.09, "HSE06": 0.16, "DD-RSH-CAM": 0.28}, {"member": "SnO2 (P4_2/mnm)", "note": "It is (+2/0) in each method. Its charges are probably the host's.", "r²SCAN": 1.64, "HSE06": 1.47, "DD-RSH-CAM": 1.6}, {"member": "ZnInGaO4 (R3m)", "note": "It is (+2/0) in each method. Its charges are probably the host's.", "r²SCAN": 1.12, "HSE06": 1.02, "DD-RSH-CAM": 1.34}, {"member": "AlAs (F-43m)", "note": "None was found in each method."}, {"member": "GaP (F-43m)", "note": "It is (+2/0) in each method. Its charges are probably the host's.", "r²SCAN": 1.59, "HSE06": 1.59, "DD-RSH-CAM": 1.57}, {"member": "ZnTe (F-43m)", "note": "None was found in each method."}, {"member": "InAl3As4 (P-43m)", "note": "It is (+2/0) in each method. Its charges are probably the host's.", "r²SCAN": 1.87, "HSE06": 1.87, "DD-RSH-CAM": 1.92}, {"member": "ZnSe (F-43m)", "note": "It is (+2/0) in each method. Its charges are probably the host's.", "r²SCAN": 1.81, "HSE06": 1.75, "DD-RSH-CAM": 2.17}, {"member": "Ga3AlP4 (P-43m)", "note": "It is (+2/0) in each method. Its charges are probably the host's.", "r²SCAN": 1.67, "HSE06": 1.65, "DD-RSH-CAM": 1.69}, {"member": "InAlP2 (P-4m2)", "note": "It is (+2/0) in each method. Its charges are probably the host's.", "r²SCAN": 1.7, "HSE06": 1.72, "DD-RSH-CAM": 1.76}, {"member": "AlP (F-43m)", "note": "None was found in each method."}, {"member": "GaAl3P4 (P-43m)", "note": "It is (+2/0) in each method. Its charges are probably the host's.", "r²SCAN": 1.54, "HSE06": 1.56, "DD-RSH-CAM": 1.62}, {"member": "MgZn7Se8 (F-43m)", "note": "None was found in each method."}, {"member": "Zn2SnO4 (P4_122)", "note": "It is (+2/0) in each method. At a charge of +3 and +2 it has taken one O's site in r²SCAN, so the atom without a site is the host's. Its charges are probably the host's.", "r²SCAN": 1.69, "HSE06": 1.62, "DD-RSH-CAM": 2.01}, {"member": "InAl3P4 (P-43m)", "note": "It is (+2/0) in each method. Its charges are probably the host's.", "r²SCAN": 1.64, "HSE06": 1.66, "DD-RSH-CAM": 1.72}, {"member": "MgZn3Se4 (P-43m)", "note": "It is (+2/0) in each method. Its charges are probably the host's.", "r²SCAN": 1.95, "HSE06": 1.9, "DD-RSH-CAM": 2.37}, {"member": "PbTiO3 (P4mm)", "note": "It is (+2/0) in r²SCAN. It isn't settled in HSE06 and DD-RSH-CAM. At a charge of +4, +2 and 0 it has taken one O's site in r²SCAN, so the atom without a site is the host's. Its charges are probably the host's.", "r²SCAN": 2.2}, {"member": "WO3 (P2_1/c)", "note": "None is counted, though there may be one, in r²SCAN. It isn't settled in HSE06 and DD-RSH-CAM. Its charges are probably the host's."}, {"member": "TiO2 (P4_2/mnm)", "note": "It is (+2/0) in each method. At a charge of +2 it has taken one O's site in r²SCAN, so the atom without a site is the host's. Its charges are probably the host's.", "r²SCAN": 1.68, "HSE06": 1.6, "DD-RSH-CAM": 1.85}, {"member": "BaTiO3 (P4mm)", "note": "It is (+2/0) in r²SCAN and HSE06. It isn't settled in DD-RSH-CAM. The host is probably unstable at 0 K. At a charge of +3, +2 and 0 it has taken one O's site in r²SCAN, so the atom without a site is the host's. Its charges are probably the host's.", "r²SCAN": 1.07, "HSE06": 1.08}, {"member": "CeO2 (Fm-3m)", "note": "It is (+2/0) in each method. It has no larger supercell. It was also given starting structures that our other runs suggested, which other members may have lacked. At a charge of +2 it has taken one O's site in r²SCAN, so the atom without a site is the host's. Its charges are probably the host's.", "r²SCAN": 2.73, "HSE06": 2.42, "DD-RSH-CAM": 3.5}, {"member": "SrTiO3 (Pm-3m)", "note": "It is (+2/0) in each method. The host is probably unstable at 0 K. At a charge of 0 it has taken one O's site in r²SCAN, so the atom without a site is the host's. Its charges are probably the host's.", "r²SCAN": 1.5, "HSE06": 1.36, "DD-RSH-CAM": 1.68}, {"member": "MoO3 (Pnma)", "note": "It is (+2/0) in each method. Its charges are probably the host's.", "r²SCAN+rVV10": 1.76, "HSE06": 1.82, "DD-RSH-CAM": 2.15}, {"member": "GaN (P6_3mc)", "note": "Its charges are probably the host's.", "r²SCAN": 1.75, "HSE06": 1.84, "DD-RSH-CAM": 1.81}, {"member": "Zn4SeS3 (P-43m)", "note": "It is (+2/0) in each method. Its charges are probably the host's.", "r²SCAN": 2.04, "HSE06": 2.01, "DD-RSH-CAM": 2.35}, {"member": "Mg3CdTe4 (P-43m)", "note": "None was found in each method."}, {"member": "MgZnSe2 (P-4m2)", "note": "It is (+2/0) in each method. Its charges are probably the host's.", "r²SCAN+rVV10": 2.28, "HSE06": 2.19, "DD-RSH-CAM": 2.66}, {"member": "GeO2 (P4_2/mnm)", "note": "It is (+2/0) in each method. At a charge of +2 it has taken one O's site in r²SCAN, so the atom without a site is the host's. Its charges are probably the host's.", "r²SCAN": 1.77, "HSE06": 1.58, "DD-RSH-CAM": 1.84}, {"member": "TiO2 (I4_1/amd)", "note": "It is (+2/0) in each method. Its charges are probably the host's.", "r²SCAN": 1.68, "HSE06": 1.46, "DD-RSH-CAM": 1.88}, {"member": "SiC (P6_3mc)", "note": "Its charges are probably the host's.", "r²SCAN": 1.38, "HSE06": 1.57, "DD-RSH-CAM": 1.61}, {"member": "MgZnO2 (Pmc2_1)", "note": "It is (+2/0) in each method. It was also given starting structures that our other runs suggested, which other members may have lacked. At a charge of +2 it has taken one O's site in r²SCAN, so the atom without a site is the host's. Its charges are probably the host's.", "r²SCAN": 2.47, "HSE06": 2.38, "DD-RSH-CAM": 2.94}, {"member": "ZnS (F-43m)", "note": "It is (+2/0) in each method. Its charges are probably the host's.", "r²SCAN": 2.24, "HSE06": 2.23, "DD-RSH-CAM": 2.61}, {"member": "BaTiO3 (R3m)", "note": "It is (+2/0) in each method. At a charge of +3, +2 and 0 it has taken one O's site in r²SCAN, so the atom without a site is the host's. Its charges are probably the host's.", "r²SCAN": 1.56, "HSE06": 1.67, "DD-RSH-CAM": 2.03}, {"member": "SrBi2Ta2O9 (Cmc2_1)", "note": "It is (+2/0) in each method. At a charge of +2 it has taken one O's site in r²SCAN, so the atom without a site is the host's. Its charges are probably the host's.", "r²SCAN": 2.06, "HSE06": 1.95, "DD-RSH-CAM": 2.13}, {"member": "Pb2ZrTiO6 (R3m)", "note": "It is (+2/0) in r²SCAN and HSE06. It isn't settled in DD-RSH-CAM. It has no larger supercell. At a charge of +2 it has taken one Pb's site in r²SCAN, so the atom without a site is the host's. Its charges are probably the host's.", "r²SCAN": 2.46, "HSE06": 2.31}, {"member": "Ga2O3 (C2/m)", "note": "It is (+2/0) in each method. At a charge of +2 it has taken one O's site in r²SCAN, so the atom without a site is the host's. Its charges are probably the host's.", "r²SCAN": 2.15, "HSE06": 2.03, "DD-RSH-CAM": 2.4}, {"member": "Nb2O5 (C2/c)", "note": "It is (+2/0) in r²SCAN. It is (+3/0) in HSE06 and DD-RSH-CAM. At a charge of +2 it has taken one O's site in r²SCAN, so the atom without a site is the host's. Its charges are probably the host's.", "r²SCAN": 2.07, "HSE06": 2.18, "DD-RSH-CAM": 2.32}, {"member": "B4C (Cm)", "note": "It is (+2/0) in each method. At a charge of +2, 0 and −2 it has taken one B's site in r²SCAN, so the atom without a site is the host's. Its charges are probably the host's.", "r²SCAN": 2.2, "HSE06": 2.32, "DD-RSH-CAM": 2.43}, {"member": "Ga2O3 (R-3c)", "note": "It is (+2/0) in each method. It was also given starting structures that our other runs suggested, which other members may have lacked. At a charge of +4, +3 and +2 it has taken one O's site in r²SCAN, so the atom without a site is the host's. Its charges are probably the host's.", "r²SCAN": 2.17, "HSE06": 2.06, "DD-RSH-CAM": 2.27}, {"member": "Ta2O5 (C2/c)", "note": "It is (+3/0) in r²SCAN and HSE06. It isn't settled in DD-RSH-CAM. Its charges are probably the host's.", "r²SCAN": 3.14, "HSE06": 3.08}, {"member": "InAl7N8 (Cm)", "note": "It was also given starting structures that our other runs suggested, which other members may have lacked. At a charge of +2 it has taken one N's site in r²SCAN, so the atom without a site is the host's. Its charges are probably the host's.", "r²SCAN": 2.3, "HSE06": 2.51, "DD-RSH-CAM": 2.62}, {"member": "La2O3 (Ia-3)", "note": "It is (+2/0) in each method. It was also given starting structures that our other runs suggested, which other members may have lacked. Its charges are probably the host's.", "r²SCAN": 4.15, "HSE06": 4.04, "DD-RSH-CAM": 4.32}, {"member": "LiNbO3 (R3c)", "note": "It is (+2/0) in each method. At a charge of +4, +3 and +2 it has taken one O's site in r²SCAN, so the atom without a site is the host's. At a charge of 0 and −1 it has taken one Li's site in r²SCAN, so the atom without a site is the host's. Its charges are probably the host's.", "r²SCAN": 3.15, "HSE06": 3.14, "DD-RSH-CAM": 3.47}, {"member": "ZrO2 (P2_1/c)", "note": "It is (+2/0) in each method. Its charges are probably the host's.", "r²SCAN": 3.58, "HSE06": 3.55, "DD-RSH-CAM": 3.9}, {"member": "HfZrO4 (Cmmm)", "note": "It is (+2/0) in each method. At a charge of +2 it has taken one O's site in r²SCAN, so the atom without a site is the host's. Its charges are probably the host's.", "r²SCAN": 3.64, "HSE06": 3.55, "DD-RSH-CAM": 3.9}, {"member": "GeO2 (P3_121)", "note": "It is (+2/0) in each method. At a charge of +2 it has taken one O's site in r²SCAN, so the atom without a site is the host's. Its charges are probably the host's.", "r²SCAN": 4.18, "HSE06": 4.33, "DD-RSH-CAM": 5.67}, {"member": "La2O3 (P-3m1)", "note": "It is (+2/0) in each method. It was also given starting structures that our other runs suggested, which other members may have lacked. At a charge of +2 it has taken one O's site in r²SCAN, so the atom without a site is the host's. Its charges are probably the host's.", "r²SCAN": 3.86, "HSE06": 3.6, "DD-RSH-CAM": 3.77}, {"member": "HfZrO4 (P-1)", "note": "It is (+2/0) in each method. Its charges are probably the host's.", "r²SCAN": 3.8, "HSE06": 3.75, "DD-RSH-CAM": 4.12}, {"member": "Al7BN8 (Cm)", "note": "It is (+2/0) in each method. At a charge of +4, +3, +2 and 0 it has taken one N's site in r²SCAN, so the atom without a site is the host's. Its charges are probably the host's.", "r²SCAN": 2.62, "HSE06": 2.6, "DD-RSH-CAM": 2.72}, {"member": "C (Fd-3m)", "note": "Its charges are probably the host's.", "r²SCAN": 3.74, "HSE06": 3.94, "DD-RSH-CAM": 3.99}, {"member": "LiTaO3 (R3c)", "note": "It is (+2/0) in each method. At a charge of +4, +3 and +2 it has taken one O's site in r²SCAN, so the atom without a site is the host's. At a charge of 0 it has taken one Li's site in r²SCAN, so the atom without a site is the host's. Its charges are probably the host's.", "r²SCAN": 3.75, "HSE06": 3.63, "DD-RSH-CAM": 3.96}, {"member": "LaAlO3 (R-3c)", "note": "It is (+2/0) in each method. It was also given starting structures that our other runs suggested, which other members may have lacked. At a charge of +2 it has taken one O's site in r²SCAN, so the atom without a site is the host's. Its charges are probably the host's.", "r²SCAN": 2.82, "HSE06": 2.92, "DD-RSH-CAM": 2.99}, {"member": "ZrO2 (Pca2_1)", "note": "It is (+2/0) in each method. At a charge of +3 and +2 it has taken one O's site in r²SCAN, so the atom without a site is the host's. Its charges are probably the host's.", "r²SCAN": 3.83, "HSE06": 3.76, "DD-RSH-CAM": 4.05}, {"member": "Sc2O3 (Ia-3)", "note": "It is (+2/0) in each method. At a charge of +2 it has taken one O's site in r²SCAN, so the atom without a site is the host's. Its charges are probably the host's.", "r²SCAN": 4.41, "HSE06": 4.28, "DD-RSH-CAM": 5.01}, {"member": "Dy2O3 (Ia-3)", "note": "None is counted, though there may be one, in r²SCAN. It isn't settled in HSE06 and DD-RSH-CAM. At a charge of +2 it has taken one O's site in r²SCAN, so the atom without a site is the host's. Its charges are probably the host's."}, {"member": "GaAl7N8 (Cm)", "note": "At a charge of +4 and +3 it has taken one N's site in r²SCAN, so the atom without a site is the host's. Its charges are probably the host's.", "r²SCAN": 3.39, "HSE06": 3.6, "DD-RSH-CAM": 3.74}, {"member": "HfZrO4 (P2_1)", "note": "It is (+2/0) in r²SCAN. It isn't settled in HSE06 and DD-RSH-CAM. At a charge of +2 it has taken one O's site in r²SCAN, so the atom without a site is the host's. Its charges are probably the host's.", "r²SCAN": 4.05}, {"member": "HfO2 (P2_1/c)", "note": "It is (+2/0) in each method. Its charges are probably the host's.", "r²SCAN": 4.17, "HSE06": 4.08, "DD-RSH-CAM": 4.47}, {"member": "ZrO2 (P4_2/nmc)", "note": "It is (+2/0) in each method. Its charges are probably the host's.", "r²SCAN": 3.59, "HSE06": 3.45, "DD-RSH-CAM": 3.73}, {"member": "ScAl7N8 (Cm)", "note": "It is (+2/0) in HSE06. At a charge of +4, +3 and +2 it has taken one N's site in r²SCAN, so the atom without a site is the host's. Its charges are probably the host's.", "r²SCAN": 3.42, "HSE06": 3.53, "DD-RSH-CAM": 3.64}, {"member": "Y2O3 (Ia-3)", "note": "It is (+2/0) in each method. At a charge of +2 it has taken one O's site in r²SCAN, so the atom without a site is the host's. Its charges are probably the host's.", "r²SCAN": 4.72, "HSE06": 4.6, "DD-RSH-CAM": 4.94}, {"member": "BN (P6_3/mmc)", "note": "None was found in each method."}, {"member": "AlN (P6_3mc)", "note": "Its charges are probably the host's.", "r²SCAN": 3.74, "HSE06": 3.95, "DD-RSH-CAM": 4.1}, {"member": "Si2CN4 (Aea2)", "note": "None was found in each method. Its charges are probably the host's."}, {"member": "HfO2 (Pca2_1)", "note": "It is (+2/0) in each method. At a charge of +3 and +2 it has taken one O's site in r²SCAN, so the atom without a site is the host's. Its charges are probably the host's.", "r²SCAN": 4.54, "HSE06": 4.4, "DD-RSH-CAM": 4.75}, {"member": "Si3N4 (P6_3/m)", "note": "None was found in each method."}, {"member": "BN (F-43m)", "note": "It is (+2/0) in each method. It was also given starting structures that our other runs suggested, which other members may have lacked. At a charge of +3 and +2 it has taken one N's site in r²SCAN, so the atom without a site is the host's. Its charges are probably the host's.", "r²SCAN": 1.89, "HSE06": 1.94, "DD-RSH-CAM": 2.06}, {"member": "Y3Al5O12 (Ia-3d)", "note": "It is (+2/0) in each method. At a charge of +3 and +2 it has taken one O's site in r²SCAN, so the atom without a site is the host's. Its charges are probably the host's.", "r²SCAN": 3.57, "HSE06": 3.59, "DD-RSH-CAM": 4.15}, {"member": "ZrSiO4 (I4_1/amd)", "note": "It is (+2/0) in each method. At a charge of +2 it has taken one O's site in r²SCAN, so the atom without a site is the host's. Its charges are probably the host's.", "r²SCAN": 4.83, "HSE06": 4.73, "DD-RSH-CAM": 5.17}, {"member": "Si3N4 (P31c)", "note": "None was found in each method. Its charges are probably the host's."}, {"member": "YOF (R-3m)", "note": "None is counted, though there may be one, in r²SCAN. Its charges are probably the host's.", "HSE06": 6.07, "DD-RSH-CAM": 6.47}, {"member": "Si2ON2 (Cmc2_1)", "note": "None is counted, though there may be one, in r²SCAN. It isn't settled in HSE06 and DD-RSH-CAM. Its charges are probably the host's."}, {"member": "MgO (Fm-3m)", "note": "It is (+2/0) in each method. At a charge of +2 it has taken one O's site in r²SCAN, so the atom without a site is the host's. Its charges are probably the host's.", "r²SCAN": 3.37, "HSE06": 3.35, "DD-RSH-CAM": 3.94}, {"member": "HfSiO4 (I4_1/amd)", "note": "It is (+2/0) in each method. At a charge of +2 it has taken one O's site in r²SCAN, so the atom without a site is the host's. Its charges are probably the host's.", "r²SCAN": 5.63, "HSE06": 5.55, "DD-RSH-CAM": 6.09}, {"member": "MgAl2O4 (Fd-3m)", "note": "It is (+2/0) in HSE06. It isn't settled in DD-RSH-CAM. At a charge of +3, +2 and +1 it has taken one O's site in r²SCAN, so the atom without a site is the host's. Its charges are probably the host's.", "r²SCAN": 4.07, "HSE06": 4.26}, {"member": "SiO2 (P3_221)", "note": "None was found in each method."}, {"member": "Al2O3 (R-3c)", "note": "It is (+2/0) in each method. It was also given starting structures that our other runs suggested, which other members may have lacked. At a charge of +4, +3 and +2 it has taken one O's site in r²SCAN, so the atom without a site is the host's. Its charges are probably the host's.", "r²SCAN": 5.39, "HSE06": 5.39, "DD-RSH-CAM": 5.82}, {"member": "CaF2 (Fm-3m)", "note": "None was found in each method."}, {"member": "MgF2 (P4_2/mnm)", "note": "None is counted, though there may be one, in r²SCAN. It isn't settled in HSE06 and DD-RSH-CAM. At a charge of +1 it has taken one F's site in r²SCAN, so the atom without a site is the host's. Its charges are probably the host's."}, {"member": "BeO (P6_3mc)", "note": "It is (+2/0) in each method. At a charge of +2 it has taken one O's site in r²SCAN, so the atom without a site is the host's. At a charge of −2 it has taken one Be's site in r²SCAN, so the atom without a site is the host's. Its charges are probably the host's.", "r²SCAN": 6.23, "HSE06": 6.26, "DD-RSH-CAM": 6.84}, {"member": "YF3 (Pnma)", "note": "None is counted, though there may be one, in r²SCAN. It isn't settled in HSE06 and DD-RSH-CAM. At a charge of +2, +1, 0, −2 and −4 it has taken one F's site in r²SCAN, so the atom without a site is the host's. Its charges are probably the host's."}, {"member": "AlF3 (R-3c)", "note": "At a charge of +2 the larger supercell gave no usable energy for its lowest state.", "r²SCAN": 9.19, "HSE06": 9.52, "DD-RSH-CAM": 11.9}], "agreement": {"margin": 0.05, "all methods": {"on_each_member's_sign": {"agree": 75, "disagree": 0}, "on_each_pair's_order": {"agree": 2518, "disagree": 87, "too_close_to_tell": 134}}, "DD-RSH-CAM against HSE06": {"on_each_member's_sign": {"agree": 71, "disagree": 0}, "on_each_pair's_order": {"agree": 2307, "disagree": 57, "too_close_to_tell": 121}, "mean_difference": 0.297, "mean_absolute_difference_as_percent_of_the_mean_size": 11.5, "mean_absolute_difference_in_changes_between_members_as_percent_of_their_mean_size": 18.5}, "r²SCAN against HSE06": {"on_each_member's_sign": {"agree": 66, "disagree": 0}, "on_each_pair's_order": {"agree": 1999, "disagree": 32, "too_close_to_tell": 114}, "mean_difference": 0.00697, "mean_absolute_difference_as_percent_of_the_mean_size": 3.8, "mean_absolute_difference_in_changes_between_members_as_percent_of_their_mean_size": 9.1}, "r²SCAN+rVV10 against HSE06": {"on_each_member's_sign": {"agree": 7, "disagree": 0}, "on_each_pair's_order": {"agree": 20, "disagree": 0, "too_close_to_tell": 1}, "mean_difference": 0.03, "mean_absolute_difference_as_percent_of_the_mean_size": 4.9, "mean_absolute_difference_in_changes_between_members_as_percent_of_their_mean_size": 13.1}}}, {"quantity": "the acceptor level, at which it turns negative, in eV above the valence-band top", "methods_and_checks": ["Each member is one guest atom in a supercell at one k-point, corrected for the cell's size, and usually by a larger cell in r²SCAN, which in narrow gaps has four. With VASP its structures were searched for in PBEsol and relaxed in r²SCAN, with rVV10 where that is named. The hybrids HSE06 and DD-RSH-CAM, in our DFT code, start mainly from those and from each other's, and r²SCAN's levels are set against HSE06's band edges, so the three aren't independent. Spin–orbit coupling is left out. Where an element has several sites, members may be on different ones. A value that isn't settled is left out, and the members' own records have further doubts. On 104 measured levels r²SCAN was 14% of the gap off on average, which passed our mark. It missed on 3d metals on a site and in Ge. On 105 measured levels HSE06 was 13% of the gap off on average, which passed our mark. It missed on 3d metals on a site, on interstitials and in Ge. On 98 measured levels DD-RSH-CAM was 16% of the gap off on average, which passed our mark. It missed on 3d metals on a site, on interstitials, in Ge, on single acceptors, on interstitial hydrogen and on 3d metals. The tests of the method as it's run here weren't blind: the calculation, and our rules for which values count, were refined after results on those cases had been seen, though nothing was fitted to them. In earlier blind tests against measurement, all three passed our mark on hydrogen and missed it on single donors, and r²SCAN passed it on 3d metals and missed it on single acceptors. A level in the gap is never negative, so the tally of signs says nothing here."], "members": [{"member": "SnO (P4/nmm)", "note": "None was found in each method. It was also given starting structures that our other runs suggested, which other members may have lacked."}, {"member": "InN (P6_3mc)", "note": "None was found in each method."}, {"member": "InSb (F-43m)", "note": "None was found in each method."}, {"member": "InAs (F-43m)", "note": "None was found in each method."}, {"member": "MoSi2 (P6_222)", "note": "It is (0/−2) in r²SCAN. It isn't settled in HSE06 and DD-RSH-CAM. It was also given starting structures that our other runs suggested, which other members may have lacked. At a charge of −2 and −4 it has taken one Si's site in r²SCAN, so the atom without a site is the host's. Its charges are probably the host's.", "r²SCAN": 0.2}, {"member": "Sb2Te3 (R-3m)", "note": "None was found in each method."}, {"member": "RuSi (P2_13)", "note": "None is counted, though there may be one, in each method. Its charges are probably the host's."}, {"member": "Te (P3_121)", "note": "None was found in each method."}, {"member": "Ge (Fd-3m)", "note": "None was found in each method."}, {"member": "BiSbTe3 (P2/m)", "note": "None was found in each method."}, {"member": "GeTe (R3m)", "note": "It is (0/−2) in each method. At a charge of 0 and −2 it has taken one Ge's site in r²SCAN+rVV10, so the atom without a site is the host's. Its charges are probably the host's.", "r²SCAN+rVV10": 0.57, "HSE06": 0.61, "DD-RSH-CAM": 0.48}, {"member": "GaSb (F-43m)", "note": "None was found in each method."}, {"member": "Bi3SbTe6 (R-3m)", "note": "None was found in r²SCAN+rVV10 and DD-RSH-CAM. None is counted, though there may be one, in HSE06. Its charges are probably the host's."}, {"member": "GeSi3 (P-4m2)", "note": "None was found in each method."}, {"member": "PbSe (Fm-3m)", "note": "None was found in each method."}, {"member": "PbS (Fm-3m)", "note": "None was found in each method."}, {"member": "Bi2Se3 (R-3m)", "note": "None is counted, though there may be one, in each method. At a charge of +2 it has taken one Se's site in r²SCAN+rVV10, so the atom without a site is the host's. Its charges are probably the host's."}, {"member": "Bi2Te3 (R-3m)", "note": "None was found in each method. Its charges are probably the host's."}, {"member": "In3AlAs4 (P-43m)", "note": "None was found in each method. Its charges are probably the host's."}, {"member": "GaAlSb2 (P-4m2)", "note": "None was found in each method."}, {"member": "GeSi (F-43m)", "note": "None was found in each method."}, {"member": "Si (Fd-3m)", "note": "None was found in r²SCAN. None is counted, though there may be one, in HSE06 and DD-RSH-CAM. It was also given starting structures that our other runs suggested, which other members may have lacked. Its charges are probably the host's."}, {"member": "Cu2O (Pn-3m)", "note": "None is counted, though there may be one, in each method."}, {"member": "In4AsP3 (P-43m)", "note": "None was found in each method. Its charges are probably the host's."}, {"member": "InSe (R3m)", "note": "None is counted, though there may be one, in each method."}, {"member": "GaAs (F-43m)", "note": "None was found in each method."}, {"member": "MoSe2 (P6_3/mmc)", "note": "None was found in each method."}, {"member": "MoS2 (P6_3/mmc)", "note": "None was found in each method."}, {"member": "MoS2 (R3m)", "note": "None was found in each method."}, {"member": "Al2SbAs (P-4m2)", "note": "None is counted, though there may be one, in each method. Its charges are probably the host's."}, {"member": "InP (F-43m)", "note": "None was found in each method."}, {"member": "Ga7AlAs8 (F-43m)", "note": "None was found in each method."}, {"member": "CdSe (P6_3mc)", "note": "None was found in each method."}, {"member": "Sb2Se3 (Pnma)", "note": "None is counted, though there may be one, in r²SCAN+rVV10. It isn't settled in HSE06 and DD-RSH-CAM. Its charges are probably the host's."}, {"member": "WSe2 (P6_3/mmc)", "note": "None was found in each method."}, {"member": "WS2 (P6_3/mmc)", "note": "None was found in each method."}, {"member": "Al4Sb3As (P-43m)", "note": "None was found in each method."}, {"member": "CdTe (F-43m)", "note": "None was found in each method."}, {"member": "ZnO (P6_3mc)", "note": "None was found in HSE06 and DD-RSH-CAM. None is counted, though there may be one, in r²SCAN. Its charges are probably the host's."}, {"member": "Ga3AlAs4 (P-43m)", "note": "None was found in each method."}, {"member": "HfS2 (P-3m1)", "note": "None is counted, though there may be one, in r²SCAN+rVV10. It isn't settled in HSE06 and DD-RSH-CAM. It was also given starting structures that our other runs suggested, which other members may have lacked. At a charge of +2 it has taken one S's site in r²SCAN+rVV10, so the atom without a site is the host's. Its charges are probably the host's."}, {"member": "BAs (F-43m)", "note": "None was found in each method. Its charges are probably the host's."}, {"member": "Al8SbAs7 (F-43m)", "note": "None was found in each method."}, {"member": "BP (F-43m)", "note": "None was found in each method. Its charges are probably the host's."}, {"member": "AlSb (F-43m)", "note": "None was found in each method."}, {"member": "GaAlAs2 (P-4m2)", "note": "None was found in each method."}, {"member": "Sb2S3 (Pnma)", "note": "It is (0/−2) in r²SCAN+rVV10. It isn't settled in HSE06 and DD-RSH-CAM. Its charges are probably the host's.", "r²SCAN+rVV10": 1.57}, {"member": "As2Se3 (P2_1/c)", "note": "It is (0/−2) in each method. Its charges are probably the host's.", "r²SCAN+rVV10": 1.59, "HSE06": 1.71, "DD-RSH-CAM": 1.78}, {"member": "CdS (F-43m)", "note": "None was found in each method."}, {"member": "Ta3N5 (Cmcm)", "note": "None was found in each method."}, {"member": "CdS (P6_3mc)", "note": "None was found in each method."}, {"member": "In2O3 (Ia-3)", "note": "None was found in r²SCAN and HSE06. None is counted, though there may be one, in DD-RSH-CAM. It was also given starting structures that our other runs suggested, which other members may have lacked. At a charge of +2 it has taken one O's site in r²SCAN, so the atom without a site is the host's. Its charges are probably the host's."}, {"member": "SiC (F-43m)", "note": "None was found in each method. Its charges are probably the host's."}, {"member": "SnO2 (P4_2/mnm)", "note": "None is counted, though there may be one, in each method. Its charges are probably the host's."}, {"member": "ZnInGaO4 (R3m)", "note": "None is counted, though there may be one, in each method. Its charges are probably the host's."}, {"member": "AlAs (F-43m)", "note": "None was found in each method."}, {"member": "GaP (F-43m)", "note": "None was found in each method. Its charges are probably the host's."}, {"member": "ZnTe (F-43m)", "note": "None was found in each method."}, {"member": "InAl3As4 (P-43m)", "note": "None was found in each method. Its charges are probably the host's."}, {"member": "ZnSe (F-43m)", "note": "None was found in each method. Its charges are probably the host's."}, {"member": "Ga3AlP4 (P-43m)", "note": "None was found in each method. Its charges are probably the host's."}, {"member": "InAlP2 (P-4m2)", "note": "None was found in DD-RSH-CAM. None is counted, though there may be one, in r²SCAN and HSE06. Its charges are probably the host's."}, {"member": "AlP (F-43m)", "note": "None was found in each method."}, {"member": "GaAl3P4 (P-43m)", "note": "None was found in each method. Its charges are probably the host's."}, {"member": "MgZn7Se8 (F-43m)", "note": "None was found in each method."}, {"member": "Zn2SnO4 (P4_122)", "note": "None is counted, though there may be one, in each method. At a charge of +3 and +2 it has taken one O's site in r²SCAN, so the atom without a site is the host's. Its charges are probably the host's."}, {"member": "InAl3P4 (P-43m)", "note": "None was found in each method. Its charges are probably the host's."}, {"member": "MgZn3Se4 (P-43m)", "note": "None is counted, though there may be one, in each method. Its charges are probably the host's."}, {"member": "PbTiO3 (P4mm)", "note": "None is counted, though there may be one, in r²SCAN. It isn't settled in HSE06 and DD-RSH-CAM. At a charge of +4, +2 and 0 it has taken one O's site in r²SCAN, so the atom without a site is the host's. Its charges are probably the host's."}, {"member": "WO3 (P2_1/c)", "note": "None is counted, though there may be one, in r²SCAN. It isn't settled in HSE06 and DD-RSH-CAM. Its charges are probably the host's."}, {"member": "TiO2 (P4_2/mnm)", "note": "None is counted, though there may be one, in each method. At a charge of +2 it has taken one O's site in r²SCAN, so the atom without a site is the host's. Its charges are probably the host's."}, {"member": "BaTiO3 (P4mm)", "note": "None is counted, though there may be one, in r²SCAN and HSE06. It isn't settled in DD-RSH-CAM. The host is probably unstable at 0 K. At a charge of +3, +2 and 0 it has taken one O's site in r²SCAN, so the atom without a site is the host's. Its charges are probably the host's."}, {"member": "CeO2 (Fm-3m)", "note": "None is counted, though there may be one, in r²SCAN. It isn't settled in HSE06 and DD-RSH-CAM. It has no larger supercell. It was also given starting structures that our other runs suggested, which other members may have lacked. At a charge of +2 it has taken one O's site in r²SCAN, so the atom without a site is the host's. Its charges are probably the host's."}, {"member": "SrTiO3 (Pm-3m)", "note": "None is counted, though there may be one, in each method. The host is probably unstable at 0 K. At a charge of 0 it has taken one O's site in r²SCAN, so the atom without a site is the host's. Its charges are probably the host's."}, {"member": "MoO3 (Pnma)", "note": "None is counted, though there may be one, in r²SCAN+rVV10. Its charges are probably the host's.", "HSE06": 3.17, "DD-RSH-CAM": 3.69}, {"member": "GaN (P6_3mc)", "note": "None was found in each method. Its charges are probably the host's."}, {"member": "Zn4SeS3 (P-43m)", "note": "None is counted, though there may be one, in each method. Its charges are probably the host's."}, {"member": "Mg3CdTe4 (P-43m)", "note": "None was found in each method."}, {"member": "MgZnSe2 (P-4m2)", "note": "None was found in each method. Its charges are probably the host's."}, {"member": "GeO2 (P4_2/mnm)", "note": "None is counted, though there may be one, in each method. At a charge of +2 it has taken one O's site in r²SCAN, so the atom without a site is the host's. Its charges are probably the host's."}, {"member": "TiO2 (I4_1/amd)", "note": "None is counted, though there may be one, in each method. Its charges are probably the host's."}, {"member": "SiC (P6_3mc)", "note": "None was found in each method. Its charges are probably the host's."}, {"member": "MgZnO2 (Pmc2_1)", "note": "None is counted, though there may be one, in each method. It was also given starting structures that our other runs suggested, which other members may have lacked. At a charge of +2 it has taken one O's site in r²SCAN, so the atom without a site is the host's. Its charges are probably the host's."}, {"member": "ZnS (F-43m)", "note": "None was found in each method. Its charges are probably the host's."}, {"member": "BaTiO3 (R3m)", "note": "None is counted, though there may be one, in each method. At a charge of +3, +2 and 0 it has taken one O's site in r²SCAN, so the atom without a site is the host's. Its charges are probably the host's."}, {"member": "SrBi2Ta2O9 (Cmc2_1)", "note": "None is counted, though there may be one, in each method. At a charge of +2 it has taken one O's site in r²SCAN, so the atom without a site is the host's. Its charges are probably the host's."}, {"member": "Ga2O3 (C2/m)", "note": "None is counted, though there may be one, in each method. At a charge of +2 it has taken one O's site in r²SCAN, so the atom without a site is the host's. Its charges are probably the host's."}, {"member": "Nb2O5 (C2/c)", "note": "None is counted, though there may be one, in each method. At a charge of +2 it has taken one O's site in r²SCAN, so the atom without a site is the host's. Its charges are probably the host's."}, {"member": "B4C (Cm)", "note": "It is (0/−2) in each method. At a charge of +2, 0 and −2 it has taken one B's site in r²SCAN, so the atom without a site is the host's. Its charges are probably the host's.", "r²SCAN": 3.04, "HSE06": 2.97, "DD-RSH-CAM": 3.07}, {"member": "Ga2O3 (R-3c)", "note": "None is counted, though there may be one, in each method. It was also given starting structures that our other runs suggested, which other members may have lacked. At a charge of +4, +3 and +2 it has taken one O's site in r²SCAN, so the atom without a site is the host's. Its charges are probably the host's."}, {"member": "Ta2O5 (C2/c)", "note": "None is counted, though there may be one, in r²SCAN. It isn't settled in HSE06 and DD-RSH-CAM. Its charges are probably the host's."}, {"member": "InAl7N8 (Cm)", "note": "None was found in each method. It was also given starting structures that our other runs suggested, which other members may have lacked. At a charge of +2 it has taken one N's site in r²SCAN, so the atom without a site is the host's. Its charges are probably the host's."}, {"member": "La2O3 (Ia-3)", "note": "It was also given starting structures that our other runs suggested, which other members may have lacked. Its charges are probably the host's.", "r²SCAN": 4.46, "HSE06": 4.55, "DD-RSH-CAM": 5.45}, {"member": "LiNbO3 (R3c)", "note": "None is counted, though there may be one, in each method. At a charge of +4, +3 and +2 it has taken one O's site in r²SCAN, so the atom without a site is the host's. At a charge of 0 and −1 it has taken one Li's site in r²SCAN, so the atom without a site is the host's. Its charges are probably the host's."}, {"member": "ZrO2 (P2_1/c)", "note": "Its charges are probably the host's.", "r²SCAN": 4.8, "HSE06": 4.95, "DD-RSH-CAM": 5.63}, {"member": "HfZrO4 (Cmmm)", "note": "None is counted, though there may be one, in r²SCAN. It isn't settled in HSE06 and DD-RSH-CAM. At a charge of +2 it has taken one O's site in r²SCAN, so the atom without a site is the host's. Its charges are probably the host's."}, {"member": "GeO2 (P3_121)", "note": "None is counted, though there may be one, in each method. At a charge of +2 it has taken one O's site in r²SCAN, so the atom without a site is the host's. Its charges are probably the host's."}, {"member": "La2O3 (P-3m1)", "note": "None is counted, though there may be one, in each method. It was also given starting structures that our other runs suggested, which other members may have lacked. At a charge of +2 it has taken one O's site in r²SCAN, so the atom without a site is the host's. Its charges are probably the host's."}, {"member": "HfZrO4 (P-1)", "note": "None is counted, though there may be one, in r²SCAN. It isn't settled in HSE06 and DD-RSH-CAM. Its charges are probably the host's."}, {"member": "Al7BN8 (Cm)", "note": "At a charge of +4, +3, +2 and 0 it has taken one N's site in r²SCAN, so the atom without a site is the host's. Its charges are probably the host's.", "r²SCAN": 3.83, "HSE06": 3.83, "DD-RSH-CAM": 4.31}, {"member": "C (Fd-3m)", "note": "None was found in each method. Its charges are probably the host's."}, {"member": "LiTaO3 (R3c)", "note": "None is counted, though there may be one, in each method. At a charge of +4, +3 and +2 it has taken one O's site in r²SCAN, so the atom without a site is the host's. At a charge of 0 it has taken one Li's site in r²SCAN, so the atom without a site is the host's. Its charges are probably the host's."}, {"member": "LaAlO3 (R-3c)", "note": "None is counted, though there may be one, in each method. It was also given starting structures that our other runs suggested, which other members may have lacked. At a charge of +2 it has taken one O's site in r²SCAN, so the atom without a site is the host's. Its charges are probably the host's."}, {"member": "ZrO2 (Pca2_1)", "note": "At a charge of +3 and +2 it has taken one O's site in r²SCAN, so the atom without a site is the host's. Its charges are probably the host's.", "r²SCAN": 4.56, "HSE06": 4.7, "DD-RSH-CAM": 5.37}, {"member": "Sc2O3 (Ia-3)", "note": "At a charge of +2 it has taken one O's site in r²SCAN, so the atom without a site is the host's. Its charges are probably the host's.", "r²SCAN": 5.03, "HSE06": 5.24, "DD-RSH-CAM": 6.23}, {"member": "Dy2O3 (Ia-3)", "note": "At a charge of +2 it has taken one O's site in r²SCAN, so the atom without a site is the host's. Its charges are probably the host's.", "r²SCAN": 5.21, "HSE06": 5.24, "DD-RSH-CAM": 6.21}, {"member": "GaAl7N8 (Cm)", "note": "It is (0/−2) in DD-RSH-CAM. None is counted, though there may be one, in r²SCAN and HSE06. At a charge of +4 and +3 it has taken one N's site in r²SCAN, so the atom without a site is the host's. Its charges are probably the host's.", "DD-RSH-CAM": 5.91}, {"member": "HfZrO4 (P2_1)", "note": "None is counted, though there may be one, in r²SCAN. It isn't settled in HSE06 and DD-RSH-CAM. At a charge of +2 it has taken one O's site in r²SCAN, so the atom without a site is the host's. Its charges are probably the host's."}, {"member": "HfO2 (P2_1/c)", "note": "Its charges are probably the host's.", "r²SCAN": 5.29, "HSE06": 5.47, "DD-RSH-CAM": 6.23}, {"member": "ZrO2 (P4_2/nmc)", "note": "Its charges are probably the host's.", "r²SCAN": 5.15, "HSE06": 5.35, "DD-RSH-CAM": 6.0}, {"member": "ScAl7N8 (Cm)", "note": "None is counted, though there may be one, in each method. At a charge of +4, +3 and +2 it has taken one N's site in r²SCAN, so the atom without a site is the host's. Its charges are probably the host's."}, {"member": "Y2O3 (Ia-3)", "note": "None is counted, though there may be one, in r²SCAN. It isn't settled in HSE06 and DD-RSH-CAM. At a charge of +2 it has taken one O's site in r²SCAN, so the atom without a site is the host's. Its charges are probably the host's."}, {"member": "BN (P6_3/mmc)", "note": "None was found in each method."}, {"member": "AlN (P6_3mc)", "note": "None was found in each method. Its charges are probably the host's."}, {"member": "Si2CN4 (Aea2)", "note": "It is (0/−2) in each method. Its charges are probably the host's.", "r²SCAN": 4.69, "HSE06": 4.69, "DD-RSH-CAM": 5.84}, {"member": "HfO2 (Pca2_1)", "note": "It is (0/−2) in HSE06 and DD-RSH-CAM. At a charge of +3 and +2 it has taken one O's site in r²SCAN, so the atom without a site is the host's. Its charges are probably the host's.", "r²SCAN": 4.99, "HSE06": 5.08, "DD-RSH-CAM": 5.79}, {"member": "Si3N4 (P6_3/m)", "note": "None was found in each method."}, {"member": "BN (F-43m)", "note": "It is (0/−2) in each method. It was also given starting structures that our other runs suggested, which other members may have lacked. At a charge of +3 and +2 it has taken one N's site in r²SCAN, so the atom without a site is the host's. Its charges are probably the host's.", "r²SCAN": 5.02, "HSE06": 4.86, "DD-RSH-CAM": 5.33}, {"member": "Y3Al5O12 (Ia-3d)", "note": "None is counted, though there may be one, in r²SCAN. It isn't settled in HSE06 and DD-RSH-CAM. At a charge of +3 and +2 it has taken one O's site in r²SCAN, so the atom without a site is the host's. Its charges are probably the host's."}, {"member": "ZrSiO4 (I4_1/amd)", "note": "None is counted, though there may be one, in r²SCAN. It isn't settled in HSE06 and DD-RSH-CAM. At a charge of +2 it has taken one O's site in r²SCAN, so the atom without a site is the host's. Its charges are probably the host's."}, {"member": "Si3N4 (P31c)", "note": "It is (0/−2) in each method. Its charges are probably the host's.", "r²SCAN": 5.67, "HSE06": 5.55, "DD-RSH-CAM": 6.28}, {"member": "YOF (R-3m)", "note": "It is (0/−2) in each method. Its charges are probably the host's.", "r²SCAN": 6.4, "HSE06": 6.46, "DD-RSH-CAM": 7.76}, {"member": "Si2ON2 (Cmc2_1)", "note": "None is counted, though there may be one, in r²SCAN. It isn't settled in HSE06 and DD-RSH-CAM. Its charges are probably the host's."}, {"member": "MgO (Fm-3m)", "note": "None was found in r²SCAN and HSE06. None is counted, though there may be one, in DD-RSH-CAM. At a charge of +2 it has taken one O's site in r²SCAN, so the atom without a site is the host's. Its charges are probably the host's."}, {"member": "HfSiO4 (I4_1/amd)", "note": "It is (0/−2) in each method. At a charge of +2 it has taken one O's site in r²SCAN, so the atom without a site is the host's. Its charges are probably the host's.", "r²SCAN": 5.87, "HSE06": 5.95, "DD-RSH-CAM": 7.14}, {"member": "MgAl2O4 (Fd-3m)", "note": "None is counted, though there may be one, in r²SCAN and HSE06. It isn't settled in DD-RSH-CAM. At a charge of +3, +2 and +1 it has taken one O's site in r²SCAN, so the atom without a site is the host's. Its charges are probably the host's."}, {"member": "SiO2 (P3_221)", "note": "None was found in each method."}, {"member": "Al2O3 (R-3c)", "note": "It is (0/−2) in each method. It was also given starting structures that our other runs suggested, which other members may have lacked. At a charge of +4, +3 and +2 it has taken one O's site in r²SCAN, so the atom without a site is the host's. Its charges are probably the host's.", "r²SCAN": 7.96, "HSE06": 7.75, "DD-RSH-CAM": 9.03}, {"member": "CaF2 (Fm-3m)", "note": "None was found in each method."}, {"member": "MgF2 (P4_2/mnm)", "note": "None is counted, though there may be one, in r²SCAN. It isn't settled in HSE06 and DD-RSH-CAM. At a charge of +1 it has taken one F's site in r²SCAN, so the atom without a site is the host's. Its charges are probably the host's."}, {"member": "BeO (P6_3mc)", "note": "It is (0/−2) in each method. At a charge of +2 it has taken one O's site in r²SCAN, so the atom without a site is the host's. At a charge of −2 it has taken one Be's site in r²SCAN, so the atom without a site is the host's. Its charges are probably the host's.", "r²SCAN": 8.09, "HSE06": 7.89, "DD-RSH-CAM": 9.36}, {"member": "YF3 (Pnma)", "note": "It is (0/−2) in each method. At a charge of +2, +1, 0, −2 and −4 it has taken one F's site in r²SCAN, so the atom without a site is the host's. Its charges are probably the host's.", "r²SCAN": 9.04, "HSE06": 9.08, "DD-RSH-CAM": 11.52}, {"member": "AlF3 (R-3c)", "note": "None is counted, though there may be one, in r²SCAN and HSE06. It isn't settled in DD-RSH-CAM. At a charge of +2 the larger supercell gave no usable energy for its lowest state."}], "agreement": {"margin": 0.05, "all methods": {"on_each_member's_sign": {"agree": 21, "disagree": 0}, "on_each_pair's_order": {"agree": 192, "disagree": 7, "too_close_to_tell": 11}}, "HSE06 against DD-RSH-CAM": {"on_each_member's_sign": {"agree": 21, "disagree": 0}, "on_each_pair's_order": {"agree": 196, "disagree": 6, "too_close_to_tell": 8}, "mean_difference": -0.829, "mean_absolute_difference_as_percent_of_the_mean_size": 14.4, "mean_absolute_difference_in_changes_between_members_as_percent_of_their_mean_size": 22.5}, "r²SCAN against DD-RSH-CAM": {"on_each_member's_sign": {"agree": 18, "disagree": 0}, "on_each_pair's_order": {"agree": 137, "disagree": 6, "too_close_to_tell": 10}, "mean_difference": -0.969, "mean_absolute_difference_as_percent_of_the_mean_size": 15.0, "mean_absolute_difference_in_changes_between_members_as_percent_of_their_mean_size": 26.0}, "r²SCAN+rVV10 against DD-RSH-CAM": {"on_each_member's_sign": {"agree": 2, "disagree": 0}, "on_each_pair's_order": {"agree": 1, "disagree": 0}, "mean_difference": -0.05, "mean_absolute_difference_as_percent_of_the_mean_size": 12.4, "mean_absolute_difference_in_changes_between_members_as_percent_of_their_mean_size": 21.5}}}, {"quantity": "formation energy from the elements at 0 K, with the Fermi level in mid-gap, in eV", "methods_and_checks": ["The guest comes from its element at 0 K, and any atom that it replaces returns to its own, so no compound limits their chemical potentials. The Fermi level is in the middle of HSE06's gap, and each method has its own lowest charge there. The elements have r²SCAN's structures and magnetic orders in each method, but for weak moments and moves worth under 0.05 eV, and any change that r²SCAN found in a larger supercell is added in each. Unless it's noted otherwise, the r²SCAN and rev-vdW-DF2 values are VASP's, shifted by our DFT code's difference from it on single points in r²SCAN. The HSE06 value comes from the same code and supercells as its levels, with no dispersion forces. The rev-vdW-DF2 value comes from single points in VASP on r²SCAN's structures and spins, at each charge within 0.5 eV of the lowest in r²SCAN. HSE06's and rev-vdW-DF2's formation energies haven't been checked against measurements."], "members": [{"member": "SnO (P4/nmm)", "note": "It was also given starting structures that our other runs suggested, which other members may have lacked.", "r²SCAN+rVV10": 4.34, "HSE06": 4.81, "rev-vdW-DF2": 4.25}, {"member": "InN (P6_3mc)", "r²SCAN": 6.19, "HSE06": 6.39, "rev-vdW-DF2": 5.96}, {"member": "InSb (F-43m)", "r²SCAN+rVV10": 2.06, "HSE06": 2.46, "rev-vdW-DF2": 2.02}, {"member": "InAs (F-43m)", "r²SCAN+rVV10": 3.03, "HSE06": 3.47, "rev-vdW-DF2": 2.98}, {"member": "MoSi2 (P6_222)", "note": "It was also given starting structures that our other runs suggested, which other members may have lacked. At a charge of −2 and −4 it has taken one Si's site in r²SCAN, so the atom without a site is the host's. Its charges are probably the host's.", "r²SCAN": 14.75, "rev-vdW-DF2": 14.03}, {"member": "Sb2Te3 (R-3m)", "r²SCAN+rVV10": 2.05, "HSE06": 2.27, "rev-vdW-DF2": 2.12}, {"member": "RuSi (P2_13)", "note": "The charge in mid-gap is +2 in r²SCAN, 0 in HSE06, +2 in rev-vdW-DF2. The shift of VASP's values is 0.26 eV downwards. Its charges are probably the host's.", "r²SCAN": 12.6, "HSE06": 12.98, "rev-vdW-DF2": 12.15}, {"member": "Te (P3_121)", "r²SCAN+rVV10": 2.45, "HSE06": 2.71, "rev-vdW-DF2": 2.41}, {"member": "Ge (Fd-3m)", "r²SCAN": 5.18, "HSE06": 5.26, "rev-vdW-DF2": 4.72}, {"member": "BiSbTe3 (P2/m)", "r²SCAN+rVV10": 1.85, "HSE06": 2.07, "rev-vdW-DF2": 1.93}, {"member": "GeTe (R3m)", "note": "At a charge of 0 and −2 it has taken one Ge's site in r²SCAN+rVV10, so the atom without a site is the host's. Its charges are probably the host's.", "r²SCAN+rVV10": 2.91, "HSE06": 3.17, "rev-vdW-DF2": 3.0}, {"member": "GaSb (F-43m)", "r²SCAN+rVV10": 3.17, "HSE06": 3.54, "rev-vdW-DF2": 3.06}, {"member": "Bi3SbTe6 (R-3m)", "note": "Its charges are probably the host's.", "r²SCAN+rVV10": 1.86, "HSE06": 2.1, "rev-vdW-DF2": 1.93}, {"member": "GeSi3 (P-4m2)", "r²SCAN": 6.14, "HSE06": 6.07, "rev-vdW-DF2": 5.51}, {"member": "PbSe (Fm-3m)", "r²SCAN+rVV10": 3.0, "HSE06": 3.33, "rev-vdW-DF2": 3.15}, {"member": "PbS (Fm-3m)", "r²SCAN+rVV10": 3.14, "HSE06": 3.42, "rev-vdW-DF2": 3.31}, {"member": "Bi2Se3 (R-3m)", "note": "At a charge of +2 it has taken one Se's site in r²SCAN+rVV10, so the atom without a site is the host's. Its charges are probably the host's.", "r²SCAN+rVV10": 2.08, "HSE06": 2.34, "rev-vdW-DF2": 2.16}, {"member": "Bi2Te3 (R-3m)", "note": "Its charges are probably the host's.", "r²SCAN+rVV10": 1.91, "HSE06": 2.16, "rev-vdW-DF2": 1.99}, {"member": "In3AlAs4 (P-43m)", "note": "Its charges are probably the host's.", "r²SCAN+rVV10": 3.28, "HSE06": 3.66, "rev-vdW-DF2": 3.15}, {"member": "GaAlSb2 (P-4m2)", "r²SCAN+rVV10": 3.07, "HSE06": 3.37, "rev-vdW-DF2": 2.93}, {"member": "GeSi (F-43m)", "r²SCAN": 5.88, "HSE06": 5.86, "rev-vdW-DF2": 5.33}, {"member": "Si (Fd-3m)", "note": "It was also given starting structures that our other runs suggested, which other members may have lacked. Its charges are probably the host's.", "r²SCAN": 6.6, "HSE06": 6.49, "rev-vdW-DF2": 5.96}, {"member": "In4AsP3 (P-43m)", "note": "Its charges are probably the host's.", "r²SCAN+rVV10": 3.49, "HSE06": 3.91, "rev-vdW-DF2": 3.42}, {"member": "GaAs (F-43m)", "r²SCAN": 4.79, "HSE06": 4.92, "rev-vdW-DF2": 4.43}, {"member": "MoSe2 (P6_3/mmc)", "r²SCAN+rVV10": 3.53, "HSE06": 3.71, "rev-vdW-DF2": 3.4}, {"member": "MoS2 (P6_3/mmc)", "r²SCAN+rVV10": 3.85, "HSE06": 4.03, "rev-vdW-DF2": 3.65}, {"member": "MoS2 (R3m)", "r²SCAN+rVV10": 4.15, "HSE06": 4.41, "rev-vdW-DF2": 3.97}, {"member": "Al2SbAs (P-4m2)", "note": "Its charges are probably the host's.", "r²SCAN+rVV10": 3.64, "HSE06": 3.87, "rev-vdW-DF2": 3.44}, {"member": "InP (F-43m)", "r²SCAN+rVV10": 3.72, "HSE06": 4.13, "rev-vdW-DF2": 3.65}, {"member": "Ga7AlAs8 (F-43m)", "r²SCAN": 4.74, "HSE06": 4.83, "rev-vdW-DF2": 4.35}, {"member": "CdSe (P6_3mc)", "r²SCAN+rVV10": 1.66, "HSE06": 2.16, "rev-vdW-DF2": 1.71}, {"member": "Sb2Se3 (Pnma)", "note": "Its charges are probably the host's.", "r²SCAN+rVV10": 1.56, "rev-vdW-DF2": 1.62}, {"member": "WSe2 (P6_3/mmc)", "r²SCAN+rVV10": 3.6, "HSE06": 3.85, "rev-vdW-DF2": 3.48}, {"member": "WS2 (P6_3/mmc)", "r²SCAN+rVV10": 3.91, "HSE06": 4.16, "rev-vdW-DF2": 3.77}, {"member": "Al4Sb3As (P-43m)", "r²SCAN+rVV10": 3.23, "HSE06": 3.47, "rev-vdW-DF2": 3.05}, {"member": "CdTe (F-43m)", "r²SCAN+rVV10": 1.66, "HSE06": 2.1, "rev-vdW-DF2": 1.69}, {"member": "ZnO (P6_3mc)", "note": "Its charges are probably the host's.", "r²SCAN": 5.21, "HSE06": 5.66, "rev-vdW-DF2": 5.21}, {"member": "Ga3AlAs4 (P-43m)", "r²SCAN": 4.72, "HSE06": 4.81, "rev-vdW-DF2": 4.35}, {"member": "HfS2 (P-3m1)", "note": "It was also given starting structures that our other runs suggested, which other members may have lacked. At a charge of +2 it has taken one S's site in r²SCAN+rVV10, so the atom without a site is the host's. Its charges are probably the host's.", "r²SCAN+rVV10": 2.91, "rev-vdW-DF2": 2.76}, {"member": "BAs (F-43m)", "note": "Its charges are probably the host's.", "r²SCAN": 11.29, "HSE06": 11.3, "rev-vdW-DF2": 10.62}, {"member": "Al8SbAs7 (F-43m)", "r²SCAN": 4.2, "HSE06": 4.22, "rev-vdW-DF2": 3.82}, {"member": "BP (F-43m)", "note": "Its charges are probably the host's.", "r²SCAN": 12.62, "HSE06": 12.54, "rev-vdW-DF2": 11.8}, {"member": "AlSb (F-43m)", "r²SCAN+rVV10": 3.04, "HSE06": 3.28, "rev-vdW-DF2": 2.87}, {"member": "GaAlAs2 (P-4m2)", "r²SCAN": 4.69, "HSE06": 4.75, "rev-vdW-DF2": 4.3}, {"member": "Sb2S3 (Pnma)", "note": "Its charges are probably the host's.", "r²SCAN+rVV10": 1.78, "rev-vdW-DF2": 1.81}, {"member": "As2Se3 (P2_1/c)", "note": "Its charges are probably the host's.", "r²SCAN+rVV10": 1.78, "HSE06": 2.08, "rev-vdW-DF2": 1.6}, {"member": "CdS (F-43m)", "r²SCAN": 2.87, "HSE06": 3.11, "rev-vdW-DF2": 2.68}, {"member": "Ta3N5 (Cmcm)", "r²SCAN": 3.69, "HSE06": 3.9, "rev-vdW-DF2": 3.24}, {"member": "CdS (P6_3mc)", "r²SCAN+rVV10": 2.09, "HSE06": 2.61, "rev-vdW-DF2": 2.13}, {"member": "In2O3 (Ia-3)", "note": "It was also given starting structures that our other runs suggested, which other members may have lacked. At a charge of +2 it has taken one O's site in r²SCAN, so the atom without a site is the host's. Its charges are probably the host's.", "r²SCAN": 5.16, "HSE06": 5.27, "rev-vdW-DF2": 5.07}, {"member": "SiC (F-43m)", "note": "Its charges are probably the host's.", "r²SCAN": 13.83, "HSE06": 13.92, "rev-vdW-DF2": 13.2}, {"member": "SnO2 (P4_2/mnm)", "note": "Its charges are probably the host's.", "r²SCAN": 7.59, "HSE06": 7.86, "rev-vdW-DF2": 7.0}, {"member": "ZnInGaO4 (R3m)", "note": "The shift of VASP's values is 0.24 eV downwards. Its charges are probably the host's.", "r²SCAN": 5.2, "HSE06": 5.38, "rev-vdW-DF2": 5.09}, {"member": "AlAs (F-43m)", "r²SCAN": 4.68, "HSE06": 4.68, "rev-vdW-DF2": 4.26}, {"member": "GaP (F-43m)", "note": "Its charges are probably the host's.", "r²SCAN": 5.9, "HSE06": 5.99, "rev-vdW-DF2": 5.45}, {"member": "ZnTe (F-43m)", "r²SCAN+rVV10": 2.83, "HSE06": 3.24, "rev-vdW-DF2": 2.82}, {"member": "InAl3As4 (P-43m)", "note": "Its charges are probably the host's.", "r²SCAN": 4.31, "HSE06": 4.35, "rev-vdW-DF2": 3.93}, {"member": "ZnSe (F-43m)", "note": "Its charges are probably the host's.", "r²SCAN": 3.92, "HSE06": 4.12, "rev-vdW-DF2": 3.69}, {"member": "Ga3AlP4 (P-43m)", "note": "Its charges are probably the host's.", "r²SCAN": 5.78, "HSE06": 5.83, "rev-vdW-DF2": 5.33}, {"member": "InAlP2 (P-4m2)", "note": "Its charges are probably the host's.", "r²SCAN": 4.71, "HSE06": 4.77, "rev-vdW-DF2": 4.32}, {"member": "AlP (F-43m)", "r²SCAN": 5.52, "HSE06": 5.49, "rev-vdW-DF2": 5.05}, {"member": "GaAl3P4 (P-43m)", "note": "Its charges are probably the host's.", "r²SCAN": 5.59, "HSE06": 5.58, "rev-vdW-DF2": 5.13}, {"member": "MgZn7Se8 (F-43m)", "r²SCAN": 3.6, "HSE06": 3.78, "rev-vdW-DF2": 3.43}, {"member": "Zn2SnO4 (P4_122)", "note": "The charge in mid-gap is 0 in r²SCAN, +2 in HSE06, 0 in rev-vdW-DF2. At a charge of +3 and +2 it has taken one O's site in r²SCAN, so the atom without a site is the host's. Its charges are probably the host's.", "r²SCAN": 5.8, "HSE06": 6.01, "rev-vdW-DF2": 5.71}, {"member": "InAl3P4 (P-43m)", "note": "Its charges are probably the host's.", "r²SCAN": 5.12, "HSE06": 5.13, "rev-vdW-DF2": 4.69}, {"member": "MgZn3Se4 (P-43m)", "note": "Its charges are probably the host's.", "r²SCAN": 3.45, "HSE06": 3.62, "rev-vdW-DF2": 3.24}, {"member": "PbTiO3 (P4mm)", "note": "At a charge of +4, +2 and 0 it has taken one O's site in r²SCAN, so the atom without a site is the host's. Its charges are probably the host's.", "r²SCAN": 5.22, "HSE06": 5.56, "rev-vdW-DF2": 4.87}, {"member": "WO3 (P2_1/c)", "note": "Its charges are probably the host's.", "r²SCAN": 2.5, "rev-vdW-DF2": 2.37}, {"member": "TiO2 (P4_2/mnm)", "note": "The charge in mid-gap is +2 in r²SCAN, +2 in HSE06, 0 in rev-vdW-DF2. The shift of VASP's values is 0.33 eV downwards. At a charge of +2 it has taken one O's site in r²SCAN, so the atom without a site is the host's. Its charges are probably the host's.", "r²SCAN": 6.85, "HSE06": 6.73, "rev-vdW-DF2": 6.23}, {"member": "BaTiO3 (P4mm)", "note": "The shift of VASP's values is 0.36 eV downwards. The host is probably unstable at 0 K. At a charge of +3, +2 and 0 it has taken one O's site in r²SCAN, so the atom without a site is the host's. Its charges are probably the host's.", "r²SCAN": 6.66, "HSE06": 6.61, "rev-vdW-DF2": 6.38}, {"member": "CeO2 (Fm-3m)", "note": "It has no larger supercell. It was also given starting structures that our other runs suggested, which other members may have lacked. At a charge of +2 it has taken one O's site in r²SCAN, so the atom without a site is the host's. Its charges are probably the host's.", "r²SCAN": 5.35, "HSE06": 5.47, "rev-vdW-DF2": 5.03}, {"member": "SrTiO3 (Pm-3m)", "note": "The shift of VASP's values is 0.21 eV downwards. The host is probably unstable at 0 K. At a charge of 0 it has taken one O's site in r²SCAN, so the atom without a site is the host's. Its charges are probably the host's.", "r²SCAN": 6.74, "HSE06": 6.62, "rev-vdW-DF2": 6.39}, {"member": "MoO3 (Pnma)", "note": "Its charges are probably the host's.", "r²SCAN+rVV10": 3.45, "HSE06": 4.18, "rev-vdW-DF2": 3.4}, {"member": "GaN (P6_3mc)", "note": "Its charges are probably the host's.", "r²SCAN": 9.91, "HSE06": 10.08, "rev-vdW-DF2": 9.56}, {"member": "Zn4SeS3 (P-43m)", "note": "Its charges are probably the host's.", "r²SCAN": 4.57, "HSE06": 4.76, "rev-vdW-DF2": 4.29}, {"member": "Mg3CdTe4 (P-43m)", "r²SCAN+rVV10": 1.68, "HSE06": 2.0, "rev-vdW-DF2": 1.66}, {"member": "MgZnSe2 (P-4m2)", "note": "Its charges are probably the host's.", "r²SCAN+rVV10": 2.95, "HSE06": 3.35, "rev-vdW-DF2": 2.97}, {"member": "GeO2 (P4_2/mnm)", "note": "The charge in mid-gap is +2 in r²SCAN, +2 in HSE06, 0 in rev-vdW-DF2. The shift of VASP's values is 0.49 eV downwards. At a charge of +2 it has taken one O's site in r²SCAN, so the atom without a site is the host's. Its charges are probably the host's.", "r²SCAN": 11.14, "HSE06": 11.13, "rev-vdW-DF2": 10.59}, {"member": "TiO2 (I4_1/amd)", "note": "The shift of VASP's values is 0.21 eV downwards. Its charges are probably the host's.", "r²SCAN": 5.36, "HSE06": 5.37, "rev-vdW-DF2": 4.94}, {"member": "SiC (P6_3mc)", "note": "Its charges are probably the host's.", "r²SCAN": 13.59, "HSE06": 13.69, "rev-vdW-DF2": 13.13}, {"member": "MgZnO2 (Pmc2_1)", "note": "It was also given starting structures that our other runs suggested, which other members may have lacked. At a charge of +2 it has taken one O's site in r²SCAN, so the atom without a site is the host's. Its charges are probably the host's.", "r²SCAN": 5.15, "HSE06": 5.46, "rev-vdW-DF2": 5.09}, {"member": "ZnS (F-43m)", "note": "Its charges are probably the host's.", "r²SCAN": 4.86, "HSE06": 5.06, "rev-vdW-DF2": 4.6}, {"member": "BaTiO3 (R3m)", "note": "The shift of VASP's values is 0.37 eV downwards. At a charge of +3, +2 and 0 it has taken one O's site in r²SCAN, so the atom without a site is the host's. Its charges are probably the host's.", "r²SCAN": 7.09, "HSE06": 7.14, "rev-vdW-DF2": 6.82}, {"member": "SrBi2Ta2O9 (Cmc2_1)", "note": "At a charge of +2 it has taken one O's site in r²SCAN, so the atom without a site is the host's. Its charges are probably the host's.", "r²SCAN": 4.03, "HSE06": 4.16, "rev-vdW-DF2": 3.79}, {"member": "Pb2ZrTiO6 (R3m)", "note": "It has no larger supercell. At a charge of +2 it has taken one Pb's site in r²SCAN, so the atom without a site is the host's. Its charges are probably the host's.", "r²SCAN": 5.34, "rev-vdW-DF2": 4.91}, {"member": "Ga2O3 (C2/m)", "note": "The charge in mid-gap is 0 in r²SCAN, +2 in HSE06, 0 in rev-vdW-DF2. At a charge of +2 it has taken one O's site in r²SCAN, so the atom without a site is the host's. Its charges are probably the host's.", "r²SCAN": 6.66, "HSE06": 6.75, "rev-vdW-DF2": 6.35}, {"member": "Nb2O5 (C2/c)", "note": "The shift of VASP's values is 0.22 eV downwards. At a charge of +2 it has taken one O's site in r²SCAN, so the atom without a site is the host's. Its charges are probably the host's.", "r²SCAN": 4.77, "HSE06": 4.95, "rev-vdW-DF2": 4.4}, {"member": "B4C (Cm)", "note": "At a charge of +2, 0 and −2 it has taken one B's site in r²SCAN, so the atom without a site is the host's. Its charges are probably the host's.", "r²SCAN": 11.77, "HSE06": 11.65, "rev-vdW-DF2": 10.84}, {"member": "Ga2O3 (R-3c)", "note": "The shift of VASP's values is 0.25 eV downwards. It was also given starting structures that our other runs suggested, which other members may have lacked. At a charge of +4, +3 and +2 it has taken one O's site in r²SCAN, so the atom without a site is the host's. Its charges are probably the host's.", "r²SCAN": 9.27, "HSE06": 9.31, "rev-vdW-DF2": 8.9}, {"member": "Ta2O5 (C2/c)", "note": "Its charges are probably the host's.", "r²SCAN": 4.93, "HSE06": 5.1, "rev-vdW-DF2": 4.68}, {"member": "InAl7N8 (Cm)", "note": "It was also given starting structures that our other runs suggested, which other members may have lacked. At a charge of +2 it has taken one N's site in r²SCAN, so the atom without a site is the host's. Its charges are probably the host's.", "r²SCAN": 9.53, "HSE06": 9.53, "rev-vdW-DF2": 9.3}, {"member": "La2O3 (Ia-3)", "note": "It was also given starting structures that our other runs suggested, which other members may have lacked. Its charges are probably the host's.", "r²SCAN": 2.82, "HSE06": 3.02, "rev-vdW-DF2": 2.6}, {"member": "LiNbO3 (R3c)", "note": "The shift of VASP's values is 0.25 eV downwards. At a charge of +4, +3 and +2 it has taken one O's site in r²SCAN, so the atom without a site is the host's. At a charge of 0 and −1 it has taken one Li's site in r²SCAN, so the atom without a site is the host's. Its charges are probably the host's.", "r²SCAN": 4.67, "HSE06": 4.8, "rev-vdW-DF2": 4.38}, {"member": "ZrO2 (P2_1/c)", "note": "Its charges are probably the host's.", "r²SCAN": 6.31, "HSE06": 6.55, "rev-vdW-DF2": 5.89}, {"member": "HfZrO4 (Cmmm)", "note": "At a charge of +2 it has taken one O's site in r²SCAN, so the atom without a site is the host's. Its charges are probably the host's.", "r²SCAN": 6.18, "HSE06": 6.5, "rev-vdW-DF2": 5.77}, {"member": "GeO2 (P3_121)", "note": "At a charge of +2 it has taken one O's site in r²SCAN, so the atom without a site is the host's. Its charges are probably the host's.", "r²SCAN": 2.74, "HSE06": 3.01, "rev-vdW-DF2": 2.54}, {"member": "HfZrO4 (P-1)", "note": "Its charges are probably the host's.", "r²SCAN": 6.54, "HSE06": 6.8, "rev-vdW-DF2": 6.13}, {"member": "Al7BN8 (Cm)", "note": "At a charge of +4, +3, +2 and 0 it has taken one N's site in r²SCAN, so the atom without a site is the host's. Its charges are probably the host's.", "r²SCAN": 8.09, "HSE06": 7.96, "rev-vdW-DF2": 7.6}, {"member": "C (Fd-3m)", "note": "Its charges are probably the host's.", "r²SCAN": 27.71, "HSE06": 27.53, "rev-vdW-DF2": 26.63}, {"member": "LiTaO3 (R3c)", "note": "At a charge of +4, +3 and +2 it has taken one O's site in r²SCAN, so the atom without a site is the host's. At a charge of 0 it has taken one Li's site in r²SCAN, so the atom without a site is the host's. Its charges are probably the host's.", "r²SCAN": 4.83, "HSE06": 4.98, "rev-vdW-DF2": 4.61}, {"member": "LaAlO3 (R-3c)", "note": "It was also given starting structures that our other runs suggested, which other members may have lacked. At a charge of +2 it has taken one O's site in r²SCAN, so the atom without a site is the host's. Its charges are probably the host's.", "r²SCAN": 10.67, "HSE06": 10.52, "rev-vdW-DF2": 10.11}, {"member": "ZrO2 (Pca2_1)", "note": "At a charge of +3 and +2 it has taken one O's site in r²SCAN, so the atom without a site is the host's. Its charges are probably the host's.", "r²SCAN": 6.87, "HSE06": 7.02, "rev-vdW-DF2": 6.44}, {"member": "Sc2O3 (Ia-3)", "note": "At a charge of +2 it has taken one O's site in r²SCAN, so the atom without a site is the host's. Its charges are probably the host's.", "r²SCAN": 5.69, "HSE06": 5.9, "rev-vdW-DF2": 5.29}, {"member": "Dy2O3 (Ia-3)", "note": "At a charge of +2 it has taken one O's site in r²SCAN, so the atom without a site is the host's. Its charges are probably the host's.", "r²SCAN": 4.1, "rev-vdW-DF2": 3.85}, {"member": "GaAl7N8 (Cm)", "note": "At a charge of +4 and +3 it has taken one N's site in r²SCAN, so the atom without a site is the host's. Its charges are probably the host's.", "r²SCAN": 10.57, "HSE06": 10.53, "rev-vdW-DF2": 10.21}, {"member": "HfZrO4 (P2_1)", "note": "At a charge of +2 it has taken one O's site in r²SCAN, so the atom without a site is the host's. Its charges are probably the host's.", "r²SCAN": 7.03, "HSE06": 7.29, "rev-vdW-DF2": 6.7}, {"member": "HfO2 (P2_1/c)", "note": "Its charges are probably the host's.", "r²SCAN": 6.8, "HSE06": 7.05, "rev-vdW-DF2": 6.37}, {"member": "ZrO2 (P4_2/nmc)", "note": "Its charges are probably the host's.", "r²SCAN": 7.45, "HSE06": 7.47, "rev-vdW-DF2": 7.09}, {"member": "ScAl7N8 (Cm)", "note": "At a charge of +4, +3 and +2 it has taken one N's site in r²SCAN, so the atom without a site is the host's. Its charges are probably the host's.", "r²SCAN": 9.0, "HSE06": 8.97, "rev-vdW-DF2": 8.73}, {"member": "Y2O3 (Ia-3)", "note": "At a charge of +2 it has taken one O's site in r²SCAN, so the atom without a site is the host's. Its charges are probably the host's.", "r²SCAN": 4.24, "HSE06": 4.41, "rev-vdW-DF2": 3.97}, {"member": "BN (P6_3/mmc)", "r²SCAN+rVV10": 3.83, "HSE06": 4.51, "rev-vdW-DF2": 3.58}, {"member": "AlN (P6_3mc)", "note": "Its charges are probably the host's.", "r²SCAN": 10.53, "HSE06": 10.47, "rev-vdW-DF2": 10.16}, {"member": "Si2CN4 (Aea2)", "note": "Its charges are probably the host's.", "r²SCAN": 1.07, "HSE06": 1.34, "rev-vdW-DF2": 0.82}, {"member": "HfO2 (Pca2_1)", "note": "At a charge of +3 and +2 it has taken one O's site in r²SCAN, so the atom without a site is the host's. Its charges are probably the host's.", "r²SCAN": 7.38, "HSE06": 7.67, "rev-vdW-DF2": 7.09}, {"member": "Si3N4 (P6_3/m)", "r²SCAN": 3.5, "HSE06": 3.66, "rev-vdW-DF2": 3.04}, {"member": "BN (F-43m)", "note": "It was also given starting structures that our other runs suggested, which other members may have lacked. At a charge of +3 and +2 it has taken one N's site in r²SCAN, so the atom without a site is the host's. Its charges are probably the host's.", "r²SCAN": 23.2, "HSE06": 23.19, "rev-vdW-DF2": 22.79}, {"member": "Y3Al5O12 (Ia-3d)", "note": "At a charge of +3 and +2 it has taken one O's site in r²SCAN, so the atom without a site is the host's. Its charges are probably the host's.", "r²SCAN": 8.48, "rev-vdW-DF2": 8.11}, {"member": "ZrSiO4 (I4_1/amd)", "note": "At a charge of +2 it has taken one O's site in r²SCAN, so the atom without a site is the host's. Its charges are probably the host's.", "r²SCAN": 7.51, "HSE06": 7.69, "rev-vdW-DF2": 7.03}, {"member": "Si3N4 (P31c)", "note": "Its charges are probably the host's.", "r²SCAN": 3.03, "HSE06": 3.19, "rev-vdW-DF2": 2.63}, {"member": "YOF (R-3m)", "note": "Its charges are probably the host's.", "r²SCAN": 4.66, "HSE06": 4.86, "rev-vdW-DF2": 4.42}, {"member": "Si2ON2 (Cmc2_1)", "note": "Its charges are probably the host's.", "r²SCAN": 2.44, "HSE06": 2.63, "rev-vdW-DF2": 2.27}, {"member": "MgO (Fm-3m)", "note": "At a charge of +2 it has taken one O's site in r²SCAN, so the atom without a site is the host's. Its charges are probably the host's.", "r²SCAN": 12.57, "HSE06": 12.55, "rev-vdW-DF2": 12.37}, {"member": "HfSiO4 (I4_1/amd)", "note": "At a charge of +2 it has taken one O's site in r²SCAN, so the atom without a site is the host's. Its charges are probably the host's.", "r²SCAN": 7.88, "HSE06": 8.08, "rev-vdW-DF2": 7.42}, {"member": "MgAl2O4 (Fd-3m)", "note": "At a charge of +3, +2 and +1 it has taken one O's site in r²SCAN, so the atom without a site is the host's. Its charges are probably the host's.", "r²SCAN": 9.48, "HSE06": 9.59, "rev-vdW-DF2": 9.31}, {"member": "SiO2 (P3_221)", "r²SCAN": 3.08, "HSE06": 3.33, "rev-vdW-DF2": 2.86}, {"member": "Al2O3 (R-3c)", "note": "It was also given starting structures that our other runs suggested, which other members may have lacked. At a charge of +4, +3 and +2 it has taken one O's site in r²SCAN, so the atom without a site is the host's. Its charges are probably the host's.", "r²SCAN": 12.7, "HSE06": 12.66, "rev-vdW-DF2": 12.19}, {"member": "CaF2 (Fm-3m)", "r²SCAN": 3.4, "HSE06": 3.74, "rev-vdW-DF2": 3.31}, {"member": "MgF2 (P4_2/mnm)", "note": "At a charge of +1 it has taken one F's site in r²SCAN, so the atom without a site is the host's. Its charges are probably the host's.", "r²SCAN": 4.92, "HSE06": 5.22, "rev-vdW-DF2": 4.78}, {"member": "BeO (P6_3mc)", "note": "At a charge of +2 it has taken one O's site in r²SCAN, so the atom without a site is the host's. At a charge of −2 it has taken one Be's site in r²SCAN, so the atom without a site is the host's. Its charges are probably the host's.", "r²SCAN": 12.84, "HSE06": 12.72, "rev-vdW-DF2": 12.5}, {"member": "YF3 (Pnma)", "note": "At a charge of +2, +1, 0, −2 and −4 it has taken one F's site in r²SCAN, so the atom without a site is the host's. Its charges are probably the host's.", "r²SCAN": 5.26, "HSE06": 5.52, "rev-vdW-DF2": 5.14}, {"member": "AlF3 (R-3c)", "note": "At a charge of +2 the larger supercell gave no usable energy for its lowest state.", "r²SCAN": 3.45, "HSE06": 3.72, "rev-vdW-DF2": 3.54}], "agreement": {"margin": 0.1, "all methods": {"on_each_member's_sign": {"agree": 131, "disagree": 0}, "on_each_pair's_order": {"agree": 7658, "disagree": 48, "too_close_to_tell": 357}}, "HSE06 against rev-vdW-DF2": {"on_each_member's_sign": {"agree": 123, "disagree": 0}, "on_each_pair's_order": {"agree": 7174, "disagree": 31, "too_close_to_tell": 298}, "mean_difference": 0.451, "mean_absolute_difference_as_percent_of_the_mean_size": 8.2, "mean_absolute_difference_in_changes_between_members_as_percent_of_their_mean_size": 5.0}, "r²SCAN against rev-vdW-DF2": {"on_each_member's_sign": {"agree": 94, "disagree": 0}, "on_each_pair's_order": {"agree": 4169, "disagree": 17, "too_close_to_tell": 185}, "mean_difference": 0.363, "mean_absolute_difference_as_percent_of_the_mean_size": 5.6, "mean_absolute_difference_in_changes_between_members_as_percent_of_their_mean_size": 5.3}, "r²SCAN+rVV10 against rev-vdW-DF2": {"on_each_member's_sign": {"agree": 37, "disagree": 0}, "on_each_pair's_order": {"agree": 579, "disagree": 3, "too_close_to_tell": 84}, "mean_difference": 0.0459, "mean_absolute_difference_as_percent_of_the_mean_size": 3.6, "mean_absolute_difference_in_changes_between_members_as_percent_of_their_mean_size": 14.5}}}]}